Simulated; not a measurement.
{"material": "amorphous Al₂O₃ on Ga₂AsP", "family": "amorphous insulators on silicon, germanium and other cubic channels", "design": {"channel": "Ga2AsP", "host": "Al", "guest": "Al", "share": 0.3, "nitrogen": 0}, "what": "one periodic stack of amorphous Al₂O₃ and Ga₂AsP(001), with two interfaces", "formula": "Al60Ga48As20O102P20", "method": "A stack is periodic, with two abrupt interfaces on Ga₂AsP(001), and has no native oxide, interlayer, hydrogen or fixed charge. Both of the channel's faces end in Ga. The insulator has just enough extra anions to take the electrons of the faces' cut bonds. The channel is an unstrained, ordered cell of eight atoms, and not a random alloy. The insulator was melted and quenched between the faces by the learned potential PET-MAD, with every mass set to 25 u, under restraints that keep the channel whole, its back bonds free of anions, the anions apart and the film unpolarised. Then r²SCAN relaxed it for up to about eight steps at one k-point, with the channel's inner planes held, and lined up the two sides by the potentials at their atoms. The insulator's edges are medians over 6 cells of the glass alone, which PET-MAD quenched and r²SCAN relaxed. They are from PBE0 with 1/ε∞ of exact exchange, in one snapshot of PET-MAD's zero-point and 300 K vibrations. The channel's edges are HSE06's at r²SCAN's lattice, with the valence edge raised as spin–orbit coupling raises r²SCAN's. The code is our DFT code, but for the channel's lattice and spin–orbit shift and the glass's ε∞, which are VASP's.", "check_against_measurements": {"summary": "This method failed its check, against internal photoemission from one group on 12 channels and photoemission from seven groups on silicon. Between channels, a change in the insulator's conduction edge over the channel's valence edge was 0.68 eV off (root mean square), where 0.5 was allowed and predicting no change gives 0.70. A change of insulator was 0.69 eV off for electrons, against 0.64, and 0.87 for holes, against 0.92. Without silica, both were about twice as far off as predicting no change. Against internal photoemission, the conduction edges of insulators other than silica lay 0.5 eV too low on silicon, on average, and 0.5 eV too high on germanium. Barriers for holes were 0.7 eV too high on average, and Al₂O₃'s and HfO₂'s on silicon 0.9 to 2.3 eV too high. Nine of the alloy channels weren't compared, SiGe among them. The channel's gap, which the barrier for electrons subtracts, is unchecked, as are the density, the permittivity and the bonds.", "properties": {}}, "caveats": ["The potential feels no long-range field, and it sets where the ions near the interface end up, and so the interface's dipole. Melting eight pairs again in r²SCAN moved their mean barriers by up to 0.7 eV, and the standard errors leave that out.", "A stack has a gap if r²SCAN gives it over 0.3 eV at its one k-point. The others are averaged in, and the mean is unsound if they are the majority.", "By our own rule, a cell is partly crystallised if its cations' strongest Bragg peak is over half a perfect crystal's. Glassy ones have 0.15 to 0.4 of it, and some lie between.", "The hybrid's gaps of these glasses can miss those of real films by about 2 eV either way. Silica's is 9.9 eV against a measured 8.9 (Afanas'ev and Stesmans, 2000)."], "this_stack": {"electron_barrier_ev": 2.113, "hole_barrier_ev": 3.322, "r2scan_gap_at_one_k_point_ev": 1.993}, "mean_of_all_stacks": {"electron_barrier_ev": 2.061, "hole_barrier_ev": 3.374, "percent_with_a_gap": 100.0}, "partly_crystallised": false, "strongest_bragg_peak_of_the_cations": 0.207, "mean_atom_of_the_channel_faces": {"bonds_to_insulator_anions": 2.062, "bonds_to_insulator_cations": 0.438, "bonds_along_the_face": 0.0, "share_with_under_four_bonds": 0.062}, "largest_force_left_ev_angstrom": 0.127, "quench_ps": 13.8, "structure_from_learned_potential": {"lattice_angstrom": [[11.115, 0.0, 0.0], [0.0, 11.115, 0.0], [0.0, 0.0, 31.632]], "sites_fractional": [["Ga", 0.0175, 0.9872, 0.4323], ["Ga", 0.2841, 0.2459, 0.4382], ["Ga", 0.0016, 0.4468, 0.4542], ["Ga", 0.2569, 0.7539, 0.4305], ["Ga", 0.4789, 0.9681, 0.433], ["Ga", 0.7639, 0.2751, 0.4365], ["Ga", 0.5038, 0.4605, 0.4402], ["Ga", 0.7761, 0.7878, 0.4418], ["P", 0.1341, 0.3658, 0.401], ["As", 0.3762, 0.112, 0.3899], ["P", 0.1314, 0.8692, 0.3885], ["As", 0.381, 0.6068, 0.3964], ["P", 0.6346, 0.3763, 0.391], ["As", 0.8779, 0.1238, 0.3968], ["P", 0.6291, 0.8676, 0.3947], ["As", 0.8816, 0.6124, 0.4071], ["Ga", 0.0068, 0.2492, 0.3529], ["Ga", 0.2434, 0.9978, 0.3469], ["Ga", 0.9965, 0.7388, 0.3534], ["Ga", 0.2433, 0.4978, 0.3522], ["Ga", 0.5077, 0.249, 0.3502], ["Ga", 0.7464, 0.0018, 0.3515], ["Ga", 0.5036, 0.741, 0.352], ["Ga", 0.7549, 0.51, 0.3527], ["P", 0.125, 0.125, 0.3075], ["As", 0.375, 0.375, 0.3075], ["P", 0.125, 0.625, 0.3075], ["As", 0.375, 0.875, 0.3075], ["P", 0.625, 0.125, 0.3075], ["As", 0.875, 0.375, 0.3075], ["P", 0.625, 0.625, 0.3075], ["As", 0.875, 0.875, 0.3075], ["Ga", 0.0044, 0.0, 0.2635], ["Ga", 0.2456, 0.25, 0.2635], ["Ga", 0.0044, 0.5, 0.2635], ["Ga", 0.2456, 0.75, 0.2635], ["Ga", 0.5044, 0.0, 0.2635], ["Ga", 0.7456, 0.25, 0.2635], ["Ga", 0.5044, 0.5, 0.2635], ["Ga", 0.7456, 0.75, 0.2635], ["P", 0.125, 0.375, 0.2196], ["As", 0.375, 0.125, 0.2196], ["P", 0.125, 0.875, 0.2196], ["As", 0.375, 0.625, 0.2196], ["P", 0.625, 0.375, 0.2196], ["As", 0.875, 0.125, 0.2196], ["P", 0.625, 0.875, 0.2196], ["As", 0.875, 0.625, 0.2196], ["Ga", 0.0044, 0.25, 0.1757], ["Ga", 0.2456, 0.0, 0.1757], ["Ga", 0.0044, 0.75, 0.1757], ["Ga", 0.2456, 0.5, 0.1757], ["Ga", 0.5044, 0.25, 0.1757], ["Ga", 0.7456, 0.0, 0.1757], ["Ga", 0.5044, 0.75, 0.1757], ["Ga", 0.7456, 0.5, 0.1757], ["P", 0.125, 0.125, 0.1318], ["As", 0.375, 0.375, 0.1318], ["P", 0.125, 0.625, 0.1318], ["As", 0.375, 0.875, 0.1318], ["P", 0.625, 0.125, 0.1318], ["As", 0.875, 0.375, 0.1318], ["P", 0.625, 0.625, 0.1318], ["As", 0.875, 0.875, 0.1318], ["Ga", 0.9982, 0.0124, 0.0871], ["Ga", 0.242, 0.2532, 0.0851], ["Ga", 0.0046, 0.4999, 0.0903], ["Ga", 0.2356, 0.7627, 0.0907], ["Ga", 0.504, 0.0076, 0.0848], ["Ga", 0.7457, 0.2508, 0.0835], ["Ga", 0.5126, 0.4963, 0.0887], ["Ga", 0.7404, 0.7586, 0.0874], ["P", 0.1186, 0.3881, 0.0432], ["As", 0.3809, 0.1393, 0.0367], ["P", 0.1304, 0.8957, 0.0439], ["As", 0.3863, 0.649, 0.0548], ["P", 0.6299, 0.3864, 0.0396], ["As", 0.888, 0.1413, 0.0379], ["P", 0.6339, 0.8934, 0.0396], ["As", 0.8789, 0.6311, 0.0486], ["Ga", 0.9845, 0.2965, 0.9848], ["Ga", 0.2542, 0.013, 0.9928], ["Ga", 0.0069, 0.7626, 0.0099], ["Ga", 0.2677, 0.52, 0.0162], ["Ga", 0.4828, 0.3021, 0.9932], ["Ga", 0.7558, 0.0242, 0.9917], ["Ga", 0.5173, 0.7471, 0.006], ["Ga", 0.7599, 0.5259, 0.9971], ["O", 0.9717, 0.0916, 0.7105], ["O", 0.0614, 0.9357, 0.8991], ["O", 0.8401, 0.8745, 0.7444], ["Al", 0.0828, 0.4155, 0.5581], ["O", 0.082, 0.4779, 0.5036], ["Al", 0.9626, 0.0852, 0.5611], ["O", 0.4847, 0.5724, 0.7441], ["Al", 0.2039, 0.4406, 0.843], ["O", 0.4653, 0.7389, 0.9494], ["Al", 0.6884, 0.9077, 0.7681], ["Al", 0.6185, 0.9472, 0.514], ["O", 0.6482, 0.2159, 0.7071], ["O", 0.0119, 0.4045, 0.7094], ["Al", 0.3451, 0.8063, 0.5105], ["O", 0.4504, 0.2281, 0.538], ["Al", 0.7605, 0.6041, 0.8044], ["O", 0.9104, 0.0492, 0.8597], ["O", 0.8441, 0.0884, 0.516], ["O", 0.2059, 0.7083, 0.4829], ["O", 0.7387, 0.8592, 0.4962], ["O", 0.9695, 0.2469, 0.5503], ["O", 0.332, 0.2137, 0.8034], ["O", 0.9526, 0.9219, 0.557], ["Al", 0.8811, 0.5652, 0.602], ["O", 0.2055, 0.7985, 0.6169], ["O", 0.1268, 0.3531, 0.9494], ["O", 0.5383, 0.3295, 0.7681], ["O", 0.1652, 0.2877, 0.8708], ["O", 0.5293, 0.7687, 0.6108], ["Al", 0.6813, 0.3379, 0.8419], ["Al", 0.3322, 0.5728, 0.7649], ["O", 0.2313, 0.0506, 0.6451], ["O", 0.8895, 0.762, 0.8761], ["Al", 0.2153, 0.5807, 0.5177], ["O", 0.3431, 0.474, 0.81], ["Al", 0.6998, 0.3256, 0.6738], ["Al", 0.2172, 0.9588, 0.9064], ["O", 0.4409, 0.3026, 0.4555], ["O", 0.2683, 0.8336, 0.698], ["O", 0.1406, 0.2368, 0.7211], ["O", 0.2711, 0.8847, 0.9555], ["O", 0.7053, 0.4397, 0.7117], ["Al", 0.8921, 0.9571, 0.6955], ["Al", 0.5099, 0.8919, 0.5807], ["O", 0.07, 0.802, 0.73], ["Al", 0.7283, 0.0157, 0.6156], ["O", 0.134, 0.6032, 0.8474], ["O", 0.6731, 0.1538, 0.9728], ["O", 0.5164, 0.299, 0.9351], ["O", 0.6391, 0.9852, 0.5671], ["O", 0.634, 0.048, 0.7519], ["O", 0.7805, 0.5976, 0.938], ["Al", 0.241, 0.9451, 0.5956], ["Al", 0.0076, 0.5468, 0.6864], ["O", 0.9583, 0.4331, 0.5912], ["Al", 0.1391, 0.383, 0.7453], ["Al", 0.9019, 0.2785, 0.6048], ["O", 0.1162, 0.6325, 0.6605], ["Al", 0.6535, 0.2172, 0.9235], ["Al", 0.9412, 0.0277, 0.9158], ["Al", 0.2128, 0.7418, 0.8358], ["O", 0.9182, 0.8696, 0.4549], ["O", 0.9131, 0.5038, 0.8711], ["O", 0.7503, 0.9936, 0.6749], ["Al", 0.7349, 0.8061, 0.8602], ["O", 0.7367, 0.3413, 0.8948], ["O", 0.3382, 0.5234, 0.6316], ["O", 0.7237, 0.2077, 0.8099], ["O", 0.8469, 0.2887, 0.6586], ["Al", 0.9977, 0.2526, 0.6861], ["O", 0.1393, 0.0775, 0.5723], ["Al", 0.8322, 0.4598, 0.9145], ["Al", 0.1353, 0.2183, 0.9194], ["O", 0.7681, 0.8429, 0.6136], ["Al", 0.4738, 0.4169, 0.8977], ["Al", 0.2057, 0.8431, 0.755], ["O", 0.2238, 0.5091, 0.7336], ["O", 0.2212, 0.098, 0.9418], ["O", 0.9108, 0.6647, 0.8021], ["Al", 0.301, 0.9899, 0.693], ["Al", 0.6135, 0.4702, 0.7566], ["O", 0.5915, 0.3785, 0.6365], ["Al", 0.924, 0.8314, 0.6031], ["O", 0.5534, 0.5441, 0.9033], ["O", 0.8822, 0.3415, 0.4724], ["O", 0.708, 0.4547, 0.8051], ["Al", 0.6367, 0.2017, 0.7623], ["O", 0.2853, 0.722, 0.7844], ["Al", 0.9399, 0.7506, 0.7554], ["Al", 0.8463, 0.7656, 0.9313], ["O", 0.6615, 0.6722, 0.6771], ["O", 0.6014, 0.1053, 0.6348], ["O", 0.3544, 0.4128, 0.9808], ["Al", 0.4299, 0.4037, 0.6207], ["Al", 0.064, 0.9899, 0.8414], ["O", 0.2038, 0.3105, 0.5691], ["Al", 0.4503, 0.537, 0.5274], ["Al", 0.4433, 0.1107, 0.6326], ["Al", 0.9734, 0.6363, 0.8537], ["O", 0.0729, 0.1073, 0.7999], ["O", 0.6696, 0.6954, 0.8321], ["O", 0.1172, 0.8557, 0.8123], ["O", 0.5231, 0.3401, 0.8513], ["Al", 0.2467, 0.4534, 0.9407], ["O", 0.3144, 0.4498, 0.8914], ["O", 0.9858, 0.8747, 0.6557], ["O", 0.9873, 0.1713, 0.9358], ["O", 0.758, 0.3247, 0.5684], ["O", 0.9822, 0.7373, 0.9564], ["O", 0.3625, 0.25, 0.6258], ["O", 0.2087, 0.0536, 0.8596], ["Al", 0.1932, 0.1929, 0.8263], ["O", 0.3587, 0.6632, 0.536], ["O", 0.5517, 0.0526, 0.478], ["O", 0.3659, 0.8635, 0.4563], ["O", 0.9175, 0.631, 0.7215], ["O", 0.4463, 0.0491, 0.6865], ["O", 0.2567, 0.9191, 0.5362], ["O", 0.6824, 0.2533, 0.4878], ["O", 0.8454, 0.9421, 0.949], ["Al", 0.4232, 0.3337, 0.8074], ["O", 0.9532, 0.6903, 0.5863], ["Al", 0.1863, 0.0517, 0.517], ["O", 0.86, 0.1056, 0.6036], ["Al", 0.6126, 0.0644, 0.6929], ["O", 0.625, 0.6305, 0.9895], ["Al", 0.3116, 0.7391, 0.9365], ["O", 0.6891, 0.7924, 0.9138], ["O", 0.2717, 0.7957, 0.8841], ["Al", 0.8229, 0.2533, 0.5205], ["O", 0.7198, 0.5777, 0.5937], ["O", 0.0569, 0.2434, 0.6341], ["Al", 0.5786, 0.6933, 0.7255], ["O", 0.1635, 0.5572, 0.5704], ["O", 0.1317, 0.3622, 0.7999], ["O", 0.3981, 0.9915, 0.598], ["O", 0.5705, 0.832, 0.7452], ["O", 0.2458, 0.1875, 0.493], ["O", 0.7041, 0.6215, 0.7521], ["O", 0.0599, 0.0218, 0.487], ["Al", 0.8855, 0.9357, 0.5056], ["Al", 0.1272, 0.7922, 0.6713], ["O", 0.8706, 0.543, 0.6562], ["O", 0.2371, 0.6058, 0.9585], ["O", 0.724, 0.9316, 0.8234], ["Al", 0.6685, 0.7165, 0.6227], ["Al", 0.6529, 0.4312, 0.587], ["Al", 0.7777, 0.58, 0.7004], ["Al", 0.6099, 0.659, 0.9325], ["Al", 0.1971, 0.1986, 0.6136], ["Al", 0.0996, 0.1037, 0.7458], ["O", 0.6716, 0.1103, 0.8856], ["O", 0.5031, 0.4545, 0.5706], ["O", 0.2221, 0.0041, 0.7424], ["O", 0.4923, 0.8575, 0.5263], ["Al", 0.3144, 0.2992, 0.5289], ["O", 0.8671, 0.4039, 0.9668], ["Al", 0.2244, 0.6234, 0.6169], ["O", 0.553, 0.5379, 0.4864], ["Al", 0.7604, 0.0784, 0.8436], ["Al", 0.5314, 0.2094, 0.4926], ["O", 0.3198, 0.4513, 0.5101]]}, "structure_after_r2scan": {"lattice_angstrom": [[11.115, 0.0, 0.0], [0.0, 11.115, 0.0], [0.0, 0.0, 31.632]], "sites_fractional": [["Ga", 0.0091, 0.9826, 0.4329], ["Ga", 0.2757, 0.2412, 0.4389], ["Ga", 0.9906, 0.4408, 0.4548], ["Ga", 0.249, 0.7468, 0.4306], ["Ga", 0.4697, 0.9614, 0.434], ["Ga", 0.7551, 0.2693, 0.4371], ["Ga", 0.4963, 0.4546, 0.4413], ["Ga", 0.7663, 0.782, 0.4419], ["P", 0.1288, 0.3631, 0.4017], ["As", 0.3716, 0.1086, 0.3907], ["P", 0.1265, 0.8667, 0.3889], ["As", 0.3779, 0.603, 0.397], ["P", 0.6292, 0.3736, 0.3916], ["As", 0.8733, 0.1217, 0.3972], ["P", 0.6228, 0.8657, 0.3947], ["As", 0.8764, 0.6088, 0.4075], ["Ga", 0.0045, 0.2469, 0.3531], ["Ga", 0.2403, 0.9948, 0.3472], ["Ga", 0.9931, 0.7358, 0.3534], ["Ga", 0.2402, 0.4947, 0.3525], ["Ga", 0.5039, 0.2454, 0.3507], ["Ga", 0.7429, 0.9991, 0.3517], ["Ga", 0.5003, 0.7383, 0.352], ["Ga", 0.7511, 0.5065, 0.3528], ["P", 0.125, 0.125, 0.3075], ["As", 0.375, 0.375, 0.3075], ["P", 0.125, 0.625, 0.3075], ["As", 0.375, 0.875, 0.3075], ["P", 0.625, 0.125, 0.3075], ["As", 0.875, 0.375, 0.3075], ["P", 0.625, 0.625, 0.3075], ["As", 0.875, 0.875, 0.3075], ["Ga", 0.0044, 0.0, 0.2635], ["Ga", 0.2456, 0.25, 0.2635], ["Ga", 0.0044, 0.5, 0.2635], ["Ga", 0.2456, 0.75, 0.2635], ["Ga", 0.5044, 0.0, 0.2635], ["Ga", 0.7456, 0.25, 0.2635], ["Ga", 0.5044, 0.5, 0.2635], ["Ga", 0.7456, 0.75, 0.2635], ["P", 0.125, 0.375, 0.2196], ["As", 0.375, 0.125, 0.2196], ["P", 0.125, 0.875, 0.2196], ["As", 0.375, 0.625, 0.2196], ["P", 0.625, 0.375, 0.2196], ["As", 0.875, 0.125, 0.2196], ["P", 0.625, 0.875, 0.2196], ["As", 0.875, 0.625, 0.2196], ["Ga", 0.0044, 0.25, 0.1757], ["Ga", 0.2456, 0.0, 0.1757], ["Ga", 0.0044, 0.75, 0.1757], ["Ga", 0.2456, 0.5, 0.1757], ["Ga", 0.5044, 0.25, 0.1757], ["Ga", 0.7456, 0.0, 0.1757], ["Ga", 0.5044, 0.75, 0.1757], ["Ga", 0.7456, 0.5, 0.1757], ["P", 0.125, 0.125, 0.1318], ["As", 0.375, 0.375, 0.1318], ["P", 0.125, 0.625, 0.1318], ["As", 0.375, 0.875, 0.1318], ["P", 0.625, 0.125, 0.1318], ["As", 0.875, 0.375, 0.1318], ["P", 0.625, 0.625, 0.1318], ["As", 0.875, 0.875, 0.1318], ["Ga", 0.9963, 0.0124, 0.0874], ["Ga", 0.2402, 0.2527, 0.085], ["Ga", 0.0047, 0.4995, 0.0903], ["Ga", 0.2352, 0.7614, 0.091], ["Ga", 0.5023, 0.0082, 0.0856], ["Ga", 0.7445, 0.2502, 0.0832], ["Ga", 0.5115, 0.497, 0.0884], ["Ga", 0.7395, 0.7569, 0.0875], ["P", 0.1139, 0.3832, 0.0433], ["As", 0.3763, 0.1334, 0.0375], ["P", 0.1235, 0.8897, 0.0449], ["As", 0.3806, 0.6444, 0.0542], ["P", 0.6256, 0.383, 0.039], ["As", 0.8855, 0.1381, 0.0374], ["P", 0.6287, 0.8903, 0.0409], ["As", 0.8738, 0.6253, 0.0487], ["Ga", 0.981, 0.2834, 0.9819], ["Ga", 0.2467, 0.0019, 0.9955], ["Ga", 0.0013, 0.7564, 0.0097], ["Ga", 0.2613, 0.5143, 0.016], ["Ga", 0.4756, 0.2939, 0.994], ["Ga", 0.7485, 0.0172, 0.9933], ["Ga", 0.5108, 0.7452, 0.0065], ["Ga", 0.755, 0.5202, 0.9966], ["O", 0.957, 0.081, 0.7114], ["O", 0.0468, 0.9209, 0.8998], ["O", 0.8229, 0.8644, 0.7445], ["Al", 0.0683, 0.4051, 0.5589], ["O", 0.0689, 0.4694, 0.5047], ["Al", 0.9486, 0.0757, 0.5614], ["O", 0.4701, 0.5611, 0.7454], ["Al", 0.1886, 0.4377, 0.8437], ["O", 0.4547, 0.7306, 0.9505], ["Al", 0.6721, 0.8967, 0.7686], ["Al", 0.607, 0.9367, 0.5149], ["O", 0.631, 0.2059, 0.7082], ["O", 0.9976, 0.3948, 0.709], ["Al", 0.3328, 0.7961, 0.5108], ["O", 0.4371, 0.2193, 0.5384], ["Al", 0.748, 0.5897, 0.8057], ["O", 0.894, 0.0366, 0.8604], ["O", 0.8315, 0.0807, 0.5163], ["O", 0.1977, 0.6987, 0.4829], ["O", 0.728, 0.8507, 0.4964], ["O", 0.9561, 0.2378, 0.5514], ["O", 0.3108, 0.2076, 0.8077], ["O", 0.9371, 0.9123, 0.5576], ["Al", 0.8646, 0.5543, 0.6023], ["O", 0.1912, 0.7877, 0.6177], ["O", 0.1246, 0.3284, 0.9504], ["O", 0.5206, 0.3177, 0.7693], ["O", 0.1391, 0.2968, 0.8709], ["O", 0.5144, 0.7596, 0.6123], ["Al", 0.6672, 0.3259, 0.8424], ["Al", 0.3179, 0.5649, 0.7659], ["O", 0.2159, 0.0387, 0.6456], ["O", 0.8759, 0.7535, 0.8766], ["Al", 0.2016, 0.5717, 0.5185], ["O", 0.3275, 0.4665, 0.811], ["Al", 0.684, 0.3142, 0.6744], ["Al", 0.1999, 0.9482, 0.9103], ["O", 0.4326, 0.2966, 0.4561], ["O", 0.2524, 0.8229, 0.699], ["O", 0.1261, 0.2275, 0.722], ["O", 0.2542, 0.8696, 0.9586], ["O", 0.6892, 0.4286, 0.7123], ["Al", 0.877, 0.9473, 0.6958], ["Al", 0.4962, 0.881, 0.5813], ["O", 0.0541, 0.7941, 0.7316], ["Al", 0.7141, 0.0055, 0.6164], ["O", 0.1201, 0.5991, 0.8487], ["O", 0.6668, 0.1473, 0.9744], ["O", 0.5059, 0.2865, 0.9358], ["O", 0.6257, 0.9738, 0.5682], ["O", 0.6172, 0.0364, 0.7524], ["O", 0.7708, 0.5866, 0.9384], ["Al", 0.227, 0.934, 0.5961], ["Al", 0.9904, 0.5366, 0.686], ["O", 0.9446, 0.4231, 0.5926], ["Al", 0.1248, 0.3753, 0.7444], ["Al", 0.8872, 0.2679, 0.6056], ["O", 0.1004, 0.6231, 0.6613], ["Al", 0.6429, 0.2057, 0.9245], ["Al", 0.9274, 0.0145, 0.9164], ["Al", 0.2012, 0.7379, 0.8371], ["O", 0.9066, 0.8661, 0.454], ["O", 0.8938, 0.4971, 0.8692], ["O", 0.7353, 0.9844, 0.6757], ["Al", 0.7207, 0.7931, 0.8607], ["O", 0.7247, 0.3288, 0.8951], ["O", 0.3213, 0.5113, 0.6331], ["O", 0.7053, 0.1937, 0.811], ["O", 0.8316, 0.277, 0.6596], ["Al", 0.9826, 0.2418, 0.6866], ["O", 0.1262, 0.0672, 0.5727], ["Al", 0.8207, 0.4487, 0.914], ["Al", 0.1285, 0.1966, 0.9149], ["O", 0.7534, 0.8321, 0.615], ["Al", 0.4627, 0.4058, 0.8991], ["Al", 0.1909, 0.8351, 0.7561], ["O", 0.21, 0.5013, 0.7345], ["O", 0.2123, 0.0838, 0.9453], ["O", 0.8962, 0.6573, 0.8022], ["Al", 0.2859, 0.9787, 0.6932], ["Al", 0.598, 0.4579, 0.7574], ["O", 0.5756, 0.3669, 0.6372], ["Al", 0.9085, 0.8208, 0.6034], ["O", 0.5432, 0.5308, 0.9076], ["O", 0.8718, 0.3352, 0.4734], ["O", 0.6942, 0.4407, 0.8052], ["Al", 0.6185, 0.1898, 0.7631], ["O", 0.2703, 0.7136, 0.7855], ["Al", 0.9227, 0.7404, 0.755], ["Al", 0.8355, 0.7557, 0.9319], ["O", 0.6464, 0.6624, 0.6783], ["O", 0.5871, 0.0957, 0.6354], ["O", 0.3476, 0.4041, 0.982], ["Al", 0.4139, 0.3924, 0.6215], ["Al", 0.0479, 0.9869, 0.843], ["O", 0.1898, 0.3, 0.5697], ["Al", 0.4358, 0.5278, 0.5285], ["Al", 0.4291, 0.1002, 0.6329], ["Al", 0.9586, 0.6295, 0.8537], ["O", 0.0572, 0.101, 0.8003], ["O", 0.6569, 0.6784, 0.8344], ["O", 0.1122, 0.857, 0.8144], ["O", 0.5096, 0.3313, 0.8522], ["Al", 0.2368, 0.4372, 0.9416], ["O", 0.3047, 0.4381, 0.8923], ["O", 0.9702, 0.8639, 0.6564], ["O", 0.9787, 0.1565, 0.9348], ["O", 0.7439, 0.3154, 0.5693], ["O", 0.9714, 0.7254, 0.957], ["O", 0.3468, 0.2387, 0.6269], ["O", 0.1726, 0.0732, 0.8682], ["Al", 0.164, 0.2034, 0.8255], ["O", 0.3446, 0.6538, 0.5375], ["O", 0.5409, 0.0443, 0.4795], ["O", 0.3563, 0.8565, 0.4569], ["O", 0.9023, 0.62, 0.7218], ["O", 0.4312, 0.038, 0.6869], ["O", 0.2444, 0.9087, 0.5369], ["O", 0.6712, 0.2469, 0.4881], ["O", 0.8351, 0.9301, 0.951], ["Al", 0.4066, 0.3247, 0.8091], ["O", 0.9367, 0.6795, 0.5871], ["Al", 0.1751, 0.042, 0.5176], ["O", 0.8458, 0.0955, 0.604], ["Al", 0.5974, 0.0546, 0.6932], ["O", 0.6235, 0.633, 0.9912], ["Al", 0.3005, 0.7289, 0.9376], ["O", 0.6777, 0.7828, 0.9147], ["O", 0.2609, 0.7923, 0.8855], ["Al", 0.8104, 0.2456, 0.5212], ["O", 0.7031, 0.5672, 0.5946], ["O", 0.0423, 0.2322, 0.6349], ["Al", 0.5643, 0.6819, 0.7268], ["O", 0.1494, 0.5469, 0.5713], ["O", 0.1156, 0.3565, 0.7993], ["O", 0.3845, 0.9804, 0.5987], ["O", 0.5534, 0.8189, 0.7477], ["O", 0.2338, 0.1783, 0.4933], ["O", 0.6897, 0.6097, 0.7534], ["O", 0.0468, 0.0119, 0.4886], ["Al", 0.8747, 0.9291, 0.5052], ["Al", 0.112, 0.7825, 0.672], ["O", 0.8529, 0.5322, 0.6565], ["O", 0.2271, 0.5929, 0.9587], ["O", 0.7071, 0.9183, 0.824], ["Al", 0.6533, 0.706, 0.6237], ["Al", 0.6367, 0.4203, 0.5876], ["Al", 0.7617, 0.5688, 0.7012], ["Al", 0.5995, 0.6505, 0.9341], ["Al", 0.182, 0.1873, 0.614], ["Al", 0.0856, 0.0939, 0.7462], ["O", 0.658, 0.0957, 0.8875], ["O", 0.4865, 0.4445, 0.5719], ["O", 0.2083, 0.9953, 0.7428], ["O", 0.4807, 0.846, 0.5269], ["Al", 0.3009, 0.29, 0.5296], ["O", 0.864, 0.3943, 0.9655], ["Al", 0.2092, 0.613, 0.6178], ["O", 0.5412, 0.5302, 0.4885], ["Al", 0.7433, 0.0646, 0.8446], ["Al", 0.5204, 0.2018, 0.4933], ["O", 0.3061, 0.4418, 0.5106]]}, "definitions": "The barrier for holes is the channel's valence edge less the insulator's, and that for electrons is the insulator's conduction edge less the channel's. By our own rule, the glass's valence edge passes over one filled level for every 20 anions, which in oxides usually puts it 0.2 to 0.7 eV under the highest, and with nitrogen can put it further. Its conduction edge passes over up to as many empty levels that are spread over fewer than ten atoms.", "run_times": ["r²SCAN and HSE06 on the channel's crystal in our DFT code (8 atoms): 49 s on 16 vCPUs (AMD EPYC).", "melt, quench and vibrations of the glass with PET-MAD, 6 runs (125 atoms): 1,840 to 2,189 s each on 4 vCPUs (Intel Xeon).", "r²SCAN relaxation of the glass in our DFT code, 6 runs (125 atoms): 111 to 282 s each on 16 vCPUs (AMD EPYC, Intel Xeon).", "levels of the glass in our DFT code, once with HSE06 and twice with dielectric-dependent PBE0, 6 runs (125 atoms): 141 to 354 s each on 16 vCPUs (AMD EPYC, Intel Xeon).", "melt and quench of the insulator on the channel with PET-MAD, 10 runs (250 atoms): 616 to 1,339 s each on 16 vCPUs (AMD EPYC, Intel Xeon).", "r²SCAN relaxation of the stack in our DFT code, 10 runs (250 atoms): 90 to 268 s each on 16 vCPUs (AMD EPYC)."]}